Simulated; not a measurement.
{"formula": "Zr9S2", "space_group": "I4_1/amd", "property": "optical response and colour of a metal", "method": {"name": "r²SCAN", "program": "dft", "known_error": "In our tests on 21 metals, its reflectance near 633 nm missed the measured one by 4 percentage points in the median, but by 19 to 28 in copper, TiN and AuAl₂, and in an earlier test by 38 in VN."}, "notes": ["The spectrum is that of independent particles, without local fields or spin–orbit coupling. The free electrons' damping isn't calculated, but taken as 0.1 eV. The transitions between bands are smeared by 0.1 eV, and their lifetimes, which would smooth peaks and dips, are left out.", "A reflectance is a flat surface's at normal incidence, and the colour is that of its mirror reflection in daylight. They and ε are means over polarisations. The film is free-standing and has that mean ε, and the sunlight is AM1.5G. The sphere is far smaller than the wavelength, and a value for a range is a mean over photon energy.", "The lowest plasmon is taken as the first energy at which ε₁ rises through zero with an ε₂ under 2, or under 5 if that zero is sharp. The strongest peak of energy loss can lie far higher. Over 8 eV ε₁ often grazes zero, so the plasmon can be many eV wide, and another zero could have counted. Its energy hasn't been tested against measurement."], "values": {"unscreened_plasma_energy_of_free_electrons_eV": 1.3, "polarisation_of_plasmon_and_onset": "none, as they are those of the mean ε", "lowest_plasmon_eV": 18.32, "interband_onset_eV": null, "reflectance_percent": {"450 nm": 52, "550 nm": 56, "633 nm": 57, "650 nm": 58}, "permittivity_at_633_nm": {"ε1": -1.4, "ε2": 23}, "interband_ε2": {"0.5 eV": 84, "0.75 eV": 63, "1 eV": 42, "1.25 eV": 33, "1.5 eV": 32, "2 eV": 23, "3 eV": 15, "5 eV": 8.5}, "plasmonic_quality_−ε1/ε2_at_633_nm": 0.06, "colour_CIELAB": {"L*": 80, "a*": 0, "b*": 3, "C*": 3}, "sunlight_absorbed_by_an_opaque_piece_percent": 41, "daylight_through_a_10_nm_film_percent": 21, "width_of_hyperbolic_range_eV": 0.0, "absorption_of_a_small_sphere_in_water_um2_per_um3": {"400 to 700 nm": 14, "700 to 1350 nm": 4.3}, "mean_interband_ε2_from_800_to_2500_nm": 48}, "structure": {"origin_choice": 2, "cell": {"a": 9.814, "c": 19.215}, "sites": [["Zr", "8e", 0, 0.25, 0.0089], ["Zr", "16f", 0.1785, 0, 0], ["Zr", "16h", 0, 0.03, 0.8572], ["Zr", "16h", 0, 0.0782, 0.5702], ["Zr", "16h", 0, 0.1039, 0.3009], ["S", "16g", 0.2721, 0.5221, 0.875]], "relaxed_in": "r²SCAN", "starting_structure": "a measured one from the Crystallography Open Database"}, "ground_state": {"method": "r²SCAN", "program": "dft", "energy_above_hull_meV_per_atom": 0, "magnetic_order": "none"}, "notes_on_the_results": {"notes": ["The mean ε₁ first rises through zero at 1.10 eV, but with an ε₂ of 35 that is too damped to count as a plasmon. The lowest zero that is sharp, or has little loss, is the plasmon at 18.32 eV.", "The mean ε₂ of the transitions between bands is already over 1 at 0.3 eV, the lowest energy that is looked at, so no onset is given. A clear window, in which it stays under 1 just above the plasmon, is looked for only where the plasmon lies under 5 eV.", "The absorption of a small sphere of it in water has no strong, clear peak between 0.5 and 5 eV, but rises to 60 μm² per μm³ by 5 eV. The sphere's plasmon needs ε₁ near −3.5 and a small ε₂.", "From 0.82 eV to 0.90 eV, ε₁ is negative for one polarisation and positive for another. But to count as hyperbolic it has to be larger in size than ε₂ in both, and no such range is 0.05 eV wide. Within that stretch it comes nearest at 0.85 eV, where ε is 2.4 + 55i across c and −2.5 + 60i along c."]}, "run_times": {"this_property": ["r²SCAN single point with independent-particle optics (44 atoms, 75 k-points, 441 empty bands): 57 min on 16 vCPUs (AMD EPYC)."]}}